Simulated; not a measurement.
{"material": "amorphous In₆₆Ga₃₄ oxide", "nominal_atomic_percent": {"Ga": 13.6, "In": 26.4, "O": 60.0}, "how_its_cells_were_made": "The learned potential PET-MAD-S 1.6 cooled 6 melts of about 100 atoms (starting temperature 3200 to 3500 K) at 70 to 78 K/ps, with its pressure corrected to DFT's, to 45% of their starting temperature, and then to 300 K in a few ps. VASP, in r²SCAN+rVV10 without spin, then relaxed each glass's atoms and volume at 0 K. Springs kept the hot anions from pairing. So fast a quench leaves more disorder than a real glass has, and the composition may really crystallise or unmix.", "cell": "Number 1 of 6. One cell's values scatter about the glass's.", "atoms_in_the_cell": {"Ga": 14, "In": 26, "O": 60}, "structure": {"method": "A learned potential's quench, last relaxed in r²SCAN+rVV10 by our DFT code.", "cubic_cell_side_angstrom": 10.84, "positions_angstrom": {"Ga": [[3.19, 8.1, 6.06], [6.63, 1.98, 1.09], [6.62, 1.5, 8.71], [8.97, 1.91, 6.2], [8.53, 3.69, 10.35], [9.37, 2.75, 2.39], [9.92, 4.96, 5.12], [0.87, 9.39, 2.95], [1.61, 3.01, 4.22], [2.7, 6.62, 0.41], [3.93, 3.48, 2.38], [6.07, 10.07, 10.52], [3.32, 9.58, 0.79], [10.7, 8.12, 5.71]], "In": [[1.39, 1.44, 1.49], [5.18, 4.6, 10.16], [10.44, 6.0, 1.17], [7.95, 10.12, 4.4], [6.52, 2.37, 4.37], [3.92, 2.69, 6.69], [10.71, 1.36, 9.11], [9.15, 10.34, 0.86], [3.44, 0.86, 9.32], [2.21, 6.45, 3.43], [0.91, 8.89, 9.2], [5.23, 10.38, 6.33], [7.22, 4.13, 7.29], [8.84, 9.9, 8.02], [1.67, 5.53, 6.78], [5.14, 8.12, 2.93], [2.02, 4.02, 9.98], [7.14, 5.07, 2.32], [1.32, 0.07, 6.3], [7.81, 7.28, 10.22], [4.31, 7.61, 8.86], [9.94, 6.18, 8.43], [4.23, 0.28, 3.3], [7.16, 7.78, 6.5], [5.05, 5.4, 5.07], [8.75, 7.46, 3.17]], "O": [[6.71, 6.86, 3.39], [9.63, 5.61, 3.45], [5.82, 1.13, 10.53], [2.1, 1.94, 5.69], [6.78, 5.86, 6.21], [10.33, 7.29, 10.17], [5.32, 4.44, 3.17], [5.07, 8.25, 6.96], [5.53, 1.84, 2.51], [9.0, 3.76, 6.16], [0.54, 7.56, 2.57], [1.56, 7.26, 5.31], [3.55, 4.84, 6.47], [3.01, 2.78, 8.62], [7.51, 9.11, 0.32], [9.62, 4.0, 0.97], [10.25, 6.33, 6.4], [10.08, 10.27, 9.78], [3.41, 5.81, 9.74], [7.36, 9.9, 6.41], [1.64, 0.03, 8.47], [7.37, 1.9, 7.05], [1.48, 5.33, 0.81], [2.21, 8.35, 10.76], [2.86, 1.95, 2.92], [0.38, 9.72, 4.72], [5.71, 3.56, 5.83], [8.33, 7.79, 8.25], [5.87, 6.61, 9.91], [8.37, 6.47, 1.22], [0.21, 2.42, 3.03], [5.81, 9.71, 4.18], [8.87, 9.43, 2.71], [4.87, 0.98, 7.82], [2.73, 9.65, 2.7], [5.06, 9.71, 1.5], [7.11, 10.54, 8.96], [8.4, 1.26, 4.55], [4.86, 1.21, 5.07], [8.38, 1.4, 1.45], [0.73, 4.88, 8.52], [0.27, 10.53, 1.64], [4.02, 7.19, 4.57], [8.87, 8.19, 5.14], [8.32, 5.09, 9.15], [10.19, 0.87, 7.08], [2.88, 0.47, 0.4], [0.81, 2.4, 10.58], [7.98, 3.49, 3.32], [3.67, 6.94, 1.91], [8.72, 2.15, 9.43], [3.8, 3.63, 0.56], [0.78, 4.33, 5.24], [6.01, 3.36, 8.78], [2.47, 7.62, 7.78], [4.43, 9.51, 9.8], [6.87, 3.8, 0.56], [10.72, 8.99, 7.35], [3.15, 9.92, 5.85], [2.65, 4.43, 3.43]]}}, "density": {"method": "The volume that VASP's r²SCAN+rVV10 gave after the learned potential's quench.", "known_error": "It was 4% from the measured density (root mean square) in 45 oxide glasses and dense films.", "g_per_cm3": 6.42}, "thermal_conductivity": {"method": "Calculated by the harmonic theory of Allen and Feldman, in r²SCAN+rVV10 without spin, by our plane-wave PAW DFT code. That relaxed the cell's atoms again at its volume, to 0.003 eV/Å, and found its force constants by perturbation theory, at 500 eV and Γ. They were interpolated to 4×4×4 wavevectors, with the long-ranged forces of the Born charges. A mode's diffusivity sums its couplings to the others by the heat flux, and we gave that sum's delta function a Gaussian's standard deviation of 0.99 meV, which is four spacings of the lower half of the modes. The modes have Bose–Einstein statistics, and the structure is frozen at every temperature. Anharmonicity, the long free paths of sound waves, any electrons' heat and a film's interfaces are left out.", "known_error": "It usually reads low, and it failed its check on films. For about 55 bulk oxide glasses at room temperature, it gave a median 0.8 of the measured value, and 0.65 to 1.1 for eight in ten. About a quarter of those were measured as diffusivities, which we multiplied by our own heat capacities. For 19 oxide and nitride films the median was 0.8 too, but that range was 0.5 to 1.6, and it predicted the changes between one laboratory's films no better than assuming none. In–Zn and In–Ga–Zn oxides read 0.45 to 0.75, and no oxide of Hf or Zr could be checked. Other temperatures are nearly unchecked, and the cold values can be much lower still, as Si₃N₄'s was at 100 K.", "at_300_k_w_per_m_k": 0.819, "along_x_y_and_z_at_300_k_w_per_m_k": [0.824, 0.849, 0.784], "by_temperature_w_per_m_k": {"100 K": 0.471, "150 K": 0.614, "200 K": 0.709, "250 K": 0.774, "300 K": 0.819, "400 K": 0.873, "500 K": 0.902, "600 K": 0.92}}, "dielectric_response": {"method": "Perturbation theory in r²SCAN+rVV10 by our DFT code, on a shifted 2×2×2 mesh, with the ions' part from the harmonic modes at Γ. One soft mode can dominate that part in a cell.", "known_error": "These weren't themselves checked against measurements. In 356 oxide cells both constants were a median 2% above those of a method in VASP, whose static constant erred by about 25% against measured oxides. That one was 1.6 to 1.8 times too high for five of nine films with much La or Zr, and only 0.4 to 0.6 of the four highest measured constants, those of Nb₂O₅, SrTa₂O₆, LaLuO₃ and a bismuth borate.", "electronic_dielectric_constant": 4.25, "static_dielectric_constant": 16.6, "mean_born_charges_e": {"Ga": 2.97, "In": 3.26, "O": -2.11}}, "run_times": ["r²SCAN+rVV10 relaxation, perturbation theory with a field and Allen–Feldman sums in our DFT code (100 atoms): 692 s on 16 vCPUs (AMD EPYC)."]}